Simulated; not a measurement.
{"formula": "LiSr3Be3(BO3)3F4", "space_group": "R3m", "property": "electronic permittivity and Born charges", "method": {"name": "HSE06 perturbation theory, with the ions held, on the structure from r²SCAN", "program": "dft", "known_error": "In our tests of HSE06 on 19 crystals without moments, the electronic permittivity was typically 2% from the measured one, and at worst 35% too low."}, "notes": ["The indices and the reflectance, at normal incidence, hold well below the gap and above the vibrations, and the polarisability is by Clausius and Mossotti's relation. A single permittivity is a mean over directions, and the single index and the reflectance follow from the mean electronic permittivity. The principal indices are listed lowest first, and the birefringence is their spread.", "Tensors have x along a and y in the plane of a and b, and a Born tensor is that of the atom at its site's listed position, with a row for each direction of the field. An element's sites are numbered in the structure's order.", "The structure's stability wasn't tested in HSE06.", "The remaining notes are on the crystal's structure and ground state.", "The gap in r²SCAN is typically 20 to 30% too narrow, by our tests."], "values": {"electronic_permittivity": 2.44, "refractive_index": 1.56, "principal_refractive_indices": [1.525, 1.581, 1.581], "birefringence": 0.056, "reflectance_below_the_gap": 0.048, "electronic_polarisability_Å3_per_formula_unit": 20.3, "electronic_permittivity_tensor": [[2.5, 0, 0], [0, 2.5, 0], [0, 0, 2.32]], "born_charges_e": [{"site": "Li", "mean": 1.1, "tensor": [[1.09, 0, 0], [0, 1.09, 0], [0, 0, 1.11]]}, {"site": "Sr", "mean": 2.46, "tensor": [[2.42, 0.12, 0.13], [0.12, 2.56, -0.08], [0.06, -0.04, 2.41]]}, {"site": "Be", "mean": 1.83, "tensor": [[1.7, 0.19, -0.21], [0.19, 1.92, 0.12], [-0.02, 0.01, 1.88]]}, {"site": "B", "mean": 1.97, "tensor": [[2.53, 0.11, -0.48], [0.11, 2.65, 0.27], [-0.46, 0.26, 0.74]]}, {"site": "O1", "mean": -1.69, "tensor": [[-1.85, 0.23, 0.35], [0.23, -1.59, -0.2], [0.23, -0.13, -1.62]]}, {"site": "O2", "mean": -1.68, "tensor": [[-2.03, -0.54, 0.05], [-0.49, -1.83, 0.22], [0.05, 0.26, -1.18]]}, {"site": "F1", "mean": -1.16, "tensor": [[-1.41, 0, 0], [0, -1.41, 0], [0, 0, -0.66]]}, {"site": "F2", "mean": -1.2, "tensor": [[-1.2, -0.01, 0.11], [-0.01, -1.21, -0.06], [0.11, -0.06, -1.19]]}]}, "structure": {"cell": {"a": 10.45, "c": 8.321}, "sites": [["Li", "3a", 0, 0, -0.0008], ["Sr", "9b", 0.1329, 0.8671, 0.7229], ["Be", "9b", 0.2427, 0.7573, 0.0248], ["B", "9b", 0.1569, 0.8431, 0.2509], ["O", "9b", 0.2315, 0.7685, 0.2139], ["O", "18c", 0.0066, 0.2449, 0.2705], ["F", "3a", 0, 0, 0.3261], ["F", "9b", 0.2449, 0.7551, 0.562]], "relaxed_in": "r²SCAN", "starting_structure": "a calculated one from the Materials Cloud three-dimensional crystals database, as copied in the data set Massive Atomic Diversity"}, "ground_state": {"method": "r²SCAN", "program": "dft", "energy_above_hull_meV_per_atom": 50, "magnetic_order": "none"}, "run_times": {"this_property": ["HSE06 single point (23 atoms, 3×3×3 k-mesh): 27 s on 16 vCPUs (AMD EPYC).", "HSE06 DFPT permittivity and Born charges with their ground state (23 atoms, 3×3×3 k-mesh, further k-points of its own for the field's response): 74 s on 16 vCPUs (AMD EPYC).", "Together these used 27 vCPU-minutes."]}}